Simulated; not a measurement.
{"title": "A matched pair for the selective deposition of Ru: Ru(acac)₂(CO)₂, with no inhibitor, on H-terminated Si and on SiO₂", "precursor": "Ru(acac)₂(CO)₂ [bis(acetylacetonato)dicarbonylruthenium]", "co-reactant": "H₂ [hydrogen]", "series": ["Selective deposition: Ru(acac)₂(CO)₂ [bis(acetylacetonato)dicarbonylruthenium], with no inhibitor, on two surfaces. The first is each member in turn, and the second is amorphous SiO₂ with 4.1 OH per nm²", "Selective deposition: each precursor, with no inhibitor, on two surfaces. The first is Si(100)-(2×1), with one H on each dimer atom, and the second is amorphous SiO₂ with 4.1 OH per nm²"], "method": "Plane-wave PAW DFT, on periodic slabs. Learned potentials quenched any glass and proposed the poses and paths, and r²SCAN+rVV10 refined the lowest, so it gives the structures, bond lengths and charges. The other functionals' energies are single points on those structures, with hybrids only where the slab has a gap. A lower pose or path may exist, and only a few sorts of first reaction were searched.", "known_errors": "Such calculations failed our test of whether they predict a measured selectivity. A kinetic rule, which we fixed beforehand, turned their energies into a call of growth on one surface, on the other, or with no selectivity. It was right for 22 of 50 published cases (44%), where always saying “no selectivity” is right for 25. Of the 25 selective cases it got 6 and had 3 backwards, and it called 9 of the other 25 selective. Where all the functionals agreed it was right for 19 of 38. On 24 further cases it got 11, as does that same guess. This tests the slabs, the energies and that rule together, and says nothing of any one energy's accuracy. The simpler comparisons of rates that are given here weren't tested themselves, and neither they nor the methods' agreement should be read as a forecast of whether or where a film grows. Each surface is one small, ideal patch, which is taken to stay as it is. A rate is that of the most reactive site that was found, however scarce, so a face with few such sites can seem as reactive as one with many. Steps, grain boundaries, dirt, later reactions, the precursor's decomposition in the gas and the growth of nuclei are left out, so a ratio of first steps' rates isn't a film's selectivity. This method's transition states missed our check against measurements: r²SCAN+rVV10 put 18 of 19, mostly of small molecules on silicon and metals, lower against the gas than experiments do, and was off by 0.38 eV on average (76% of their mean size, or 3.7 decades in a rate at 250 °C), and rev-vdW-DF2 by 0.30 eV (59%). A second check judged r²SCAN+rVV10's mean errors by pass marks that we fixed beforehand. Its measurements are mostly of small molecules, and its desorptions mostly of weakly bound ones, near 200 K. The 55 free-energy barriers to desorption from metals were 22% off, mostly too high, which passes, but is no better than guessing one value for all (rev-vdW-DF2 was 30% off, mostly too low, and misses). Without Au and Ag r²SCAN+rVV10's error is 32%, which would miss. The 31 on bare oxides and graphite were 18% off, which passes (rev-vdW-DF2 was 29% off, and misses). The 20 prefactors of desorption were 1.5 decades off, mostly too high, which only just passes, but is no better than guessing one value for all. The 16 free-energy barriers to a first reaction on metals were 26% off, mostly too low, which misses (rev-vdW-DF2 was 26% off, mostly too low, and misses). The 14 free-energy barriers to a layer's decomposition on metals were 51% off, mostly too high, which misses, and is no better than guessing one value for all (rev-vdW-DF2 was 50% off, and misses). The worst was four times too high, in a perfect layer that left its fragments no free site, and 3 more layers gave no value. The 10 chances that a precursor reacts at a collision were 4.2 decades off, too high in 8, which misses, and is no better than guessing one value for all (rev-vdW-DF2 was 4.0 decades off, too high in 8, and misses). About half of those references are our estimates from the dose that saturates a face, whereas the calculation is for its best site. The 12 chances that H₂ or CH₄ reacts at a collision with a metal were 1.6 decades off, too high in 12, which passes (rev-vdW-DF2 was 1.0 decades off, too high in 10, and passes). The 43 full layers' densities were 27% off, which misses. On metals the outcome was right for 42 of 43 molecules that react on heating, and 18 of 27 that leave whole, which misses. Another 5 of its slowest cases hadn't ended. No rate was checked for a precursor of Mo, Ru or Hf, on a native oxide, or for any precursor on a layer. Our H-terminated Si(100) is taken to keep all its H, but a dimer's loss of H₂ costs only 2.2 eV on average in r²SCAN+rVV10. So a hot face has some bare dimers, whose reactions are left out, and can outweigh those that are given. The SiO₂ slab isn't in its lowest form. The values here count from the slab as it was prepared, unless they say otherwise.", "definitions": "Energies are electronic ones, in eV, with no zero-point term. A binding energy, a top and a reaction energy count from the surface and the molecule apart, and are negative where they lie lower. A reaction's top is its highest saddle, or what stands in for one, and its products may lie higher still. Its barrier is that top above the whole molecule's bound state, as it's given. No barrier was searched between that state and the gas or a path's start, so the desorption barrier is taken as the binding's size. A reaction's values are those of the site where its path was followed, and its product may lie lower at another. A table of the fastest reaction's rates takes each method's own fastest at each temperature. A star marks what is bound to the surface, and ·H a molecule or ligand that has taken up a hydrogen.", "rates": {"about": "Rates are by transition-state theory, from each named method's energies on r²SCAN+rVV10's structures, with a value for each temperature. The spread is the range of the methods' logarithms. rev-vdW-DF2 and optB88-vdW are close kin, so their agreement shows little. Gases are ideal, with their translation, rigid rotation, symmetry number and spin. Calculated vibrations are r²SCAN+rVV10's harmonic ones, of the whole molecule and of the surface's light atoms that it engages. A small imaginary one counts as real, and any under 50 cm⁻¹ is raised to that. Estimated vibrations come from a rule of ours, which turns a gas's rigid motions into soft vibrations and is fitted to calculated ones, so their prefactors are only typical ones. On 919 calculated states, most of them outside that fit, it misses the free energy's thermal part by 12% on average (about 13-fold in a rate at 280 °C), and by far more with bulky ligands, so it's shifted to match a like calculated state where there is one. Every site is taken to cover 0.2 nm², to match the calculated one, to ignore its neighbours and to trap each molecule that strikes it while it's empty. Desorption follows from that by detailed balance. “At once” marks a constant over kT/h, about 10¹³ s⁻¹, where this theory fails and no spread is given. A reaction's rate is how fast an unreacted site is converted for good, if that were its only reaction. A product can fall back until its by-product leaves, or until a further step uses it up, which is assumed to take a second. Only the time that a site spends unreacted is counted, so a rate can exceed that step's. The rate includes the wait for a molecule, so it can't exceed the collisions, and methods that all reach that limit may still differ on the barrier. Tunnelling, other conformers and a weakly bound molecule's free gliding are left out, so the spread isn't the whole error. These are single steps on an ideal face, and not rates of growth.", "celsius": [150, 250, 350], "pressures_Pa": {"precursor": 10, "co-reactant": 100}}, "surfaces": {"H-terminated Si": {"is": "Si(100)-(2×1), with one H on each dimer atom", "note": "This is the flat monohydride, whereas a wafer that was last cleaned in HF is rougher and richer in H.", "slab's_band_edges_from_the_vacuum_eV": {"r²SCAN+rVV10": {"highest_filled": -5.39, "lowest_empty": -3.4}, "HSE06-D3(BJ)": {"highest_filled": -5.63, "lowest_empty": -3.21}}}, "SiO₂": {"is": "amorphous SiO₂ with 4.1 OH per nm²", "note": "This is one patch of 1.5 nm² of one glass, whose sites differ from each other and from other patches'. It has strained small rings, and hollows about 5 Å deep.", "slab's_band_edges_from_the_vacuum_eV": {"r²SCAN+rVV10": {"highest_filled": -8.15, "lowest_empty": -1.93}, "HSE06-D3(BJ)": {"highest_filled": -9.09, "lowest_empty": -1.75}}}}, "precursor_on_the_clean_surfaces": {"H-terminated Si": {"cell": "2.36 nm², 160 atoms before the gas, 2×2 k-points and 540 eV", "doubts": ["Some of these results are doubtful; see the notes after them."], "whole_molecule": {"held_by": "no bond or hydrogen bond, going by distances", "shortest_distances_Å": {"its O to the face's Si": 3.22}, "binding_energy_eV": {"r²SCAN+rVV10": -0.58, "rev-vdW-DF2": -0.54, "optB88-vdW": -0.78, "HSE06-D3(BJ)": -0.7, "ωB97M-V": -0.69, "spread": "0.24 eV (41%)"}, "vibrations": "calculated", "desorption": {"log10_rate_constant_per_second": {"r²SCAN+rVV10": ["at once", "at once", "at once"], "rev-vdW-DF2": ["at once", "at once", "at once"], "optB88-vdW": [10.6, 12.2, "at once"], "HSE06-D3(BJ)": [11.5, 12.9, "at once"], "ωB97M-V": [11.6, 13.0, "at once"]}}}, "fastest_reaction_by_r²SCAN+rVV10_at_250_C": {"equation": "Si–H* + Ru(acac)₂(CO)₂ → Si–Ru(acac)(CO)₂* + Hacac", "doubts": ["Some of these results are doubtful; see the notes after them."], "sort": "exchange of its acac with the face's Si–H", "lengths_at_its_top_Å": {"Si–H, parting": 1.53, "H–O, forming": 2.31, "Ru–Si, forming": 3.55}, "barrier_eV": {"r²SCAN+rVV10": 1.53, "rev-vdW-DF2": 1.48, "optB88-vdW": 1.45, "HSE06-D3(BJ)": 1.55, "ωB97M-V": 1.56, "spread": "0.11 eV (7%)"}, "top_eV": {"r²SCAN+rVV10": 0.95, "rev-vdW-DF2": 0.94, "optB88-vdW": 0.68, "HSE06-D3(BJ)": 0.85, "ωB97M-V": 0.87, "spread": "0.27 eV (28%)"}, "reaction_energy_with_the_by_product_in_the_gas_eV": {"r²SCAN+rVV10": -0.51, "rev-vdW-DF2": -0.58, "optB88-vdW": -0.63, "HSE06-D3(BJ)": -0.99, "ωB97M-V": -0.55, "spread": "0.48 eV (94%)"}, "desorption_barrier_of_the_by_product_eV": {"r²SCAN+rVV10": 0.19, "rev-vdW-DF2": 0.02, "optB88-vdW": 0.16, "HSE06-D3(BJ)": -0.05, "ωB97M-V": 0.28, "spread": "0.33 eV (174%)"}, "vibrations": "calculated", "log10_prefactor_per_second_at_250_C": 12.8, "notes_on_the_results": {"doubts": ["Its saddle is very loose, or another motion's."]}}, "log10_rate_of_the_fastest_reaction_per_site_per_second": {"r²SCAN+rVV10": [-13.8, -11.6, -10.0], "rev-vdW-DF2": [-13.7, -11.5, -9.9], "optB88-vdW": [-10.6, -8.9, -7.8], "HSE06-D3(BJ)": [-12.6, -10.6, -9.2], "ωB97M-V": [-12.8, -10.8, -9.3], "spread": [3.2, 2.7, 2.2]}, "other_reactions": [{"equation": "Ru(acac)₂(CO)₂ → Ru(acac)(CO)₂* + acac*, opening one of the face's Si–Si bonds", "doubts": ["Some of these results are doubtful; see the notes after them."], "r²SCAN+rVV10": {"top_eV": 1.05, "reaction_energy_eV": 0.51}, "notes_on_the_results": {"doubts": ["At 250 °C its product mostly falls back.", "A stretch of its way has no located saddle, and a higher one may lie there.", "Its saddle is very loose, or another motion's.", "A path with a saddle 0.20 eV lower was passed over, for its poorer product or its other stages."]}}, {"equation": "Ru(acac)₂(CO)₂ → RuC₁₂H₁₄O₆*, with new covalent bonds", "r²SCAN+rVV10": {"top_eV": 1.73, "reaction_energy_eV": -0.15}}], "notes_on_the_results": {"doubts": ["D3's coefficients for Ru switch near these structures, by a step of about 0.11 eV for each such atom, so HSE06-D3(BJ)'s values are less sure."]}}, "SiO₂": {"cell": "1.45 nm², 101 atoms before the gas, 1×1 k-points and 540 eV", "doubts": ["Some of these results are doubtful; see the notes after them."], "whole_molecule": {"held_by": "2 hydrogen bonds between its O and the face's H", "shortest_distances_Å": {"its O to the face's H": 1.76}, "bader_charge_of_the_bound_molecule_e": 0.08, "binding_energy_eV": {"r²SCAN+rVV10": -1.33, "rev-vdW-DF2": -1.21, "optB88-vdW": -1.55, "HSE06-D3(BJ)": -1.38, "ωB97M-V": -1.39, "spread": "0.34 eV (26%)"}, "vibrations": "calculated", "desorption": {"log10_prefactor_per_second_at_250_C": 20.5, "log10_rate_constant_per_second": {"r²SCAN+rVV10": [5.7, 8.6, 10.5], "rev-vdW-DF2": [7.1, 9.7, 11.4], "optB88-vdW": [3.1, 6.4, 8.7], "HSE06-D3(BJ)": [5.1, 8.1, 10.0], "ωB97M-V": [5.0, 8.0, 10.0], "spread": [4.0, 3.3, 2.7]}}}, "fastest_reaction_by_r²SCAN+rVV10_at_250_C": {"equation": "O–H* + Ru(acac)₂(CO)₂ → O–Ru(acac)(CO)₂* + Hacac", "doubts": ["Its top is the highest structure on the lowest way through all that DFT's search calculated, and may be no true saddle.", "Its rate, and any one energy for its whole equation, let the by-product leave as the product takes its settled form, which has more bonds to the face. No barrier to that was searched for, so the rate is an upper limit.", "Some of these results are doubtful; see the notes after them."], "sort": "exchange of its acac with the face's O–H", "lengths_at_its_top_Å": {"O–H, parting": 1.04, "H–O, forming": 1.41, "Ru–O, forming": 2.68}, "barrier_eV": {"r²SCAN+rVV10": 1.12, "rev-vdW-DF2": 1.08, "optB88-vdW": 1.03, "HSE06-D3(BJ)": 0.98, "ωB97M-V": 1.16, "spread": "0.18 eV (16%)"}, "top_eV": {"r²SCAN+rVV10": -0.21, "rev-vdW-DF2": -0.13, "optB88-vdW": -0.52, "HSE06-D3(BJ)": -0.4, "ωB97M-V": -0.23, "spread": "0.39 eV (186%)"}, "reaction_energy_with_the_by_product_in_the_gas_eV": {"r²SCAN+rVV10": 0.19, "rev-vdW-DF2": 0.26, "optB88-vdW": 0.15, "HSE06-D3(BJ)": 0.15, "ωB97M-V": 0.14, "spread": "0.12 eV (63%)"}, "vibrations": "calculated", "log10_prefactor_per_second_at_250_C": 12.5, "notes_on_the_results": {"doubts": ["An approximate top stands in for its transition state, so its rate is rough.", "On its path the molecule comes near its periodic image, so the values include that contact."]}}, "log10_rate_of_the_fastest_reaction_per_site_per_second": {"r²SCAN+rVV10": [-1.8, -2.2, -2.5], "rev-vdW-DF2": [-2.7, -3.0, -3.1], "optB88-vdW": [0.0, 0.7, 0.0], "HSE06-D3(BJ)": [0.3, -0.4, -1.0], "ωB97M-V": [-1.6, -2.0, -2.4], "spread": [3.0, 3.7, 3.1]}, "other_reactions": [{"equation": "Ru(acac)₂(CO)₂ → Ru(acac)₂(CO)* + CO", "r²SCAN+rVV10": {"top_eV": 0.81, "reaction_energy_with_the_by_product_in_the_gas_eV": 0.46}}], "notes_on_the_results": {"doubts": ["D3's coefficients for Ru switch near these structures, by a step of about 0.09 eV for each such atom, so HSE06-D3(BJ)'s values are less sure."]}}}, "co_reactant_on_the_clean_surface": {"H-terminated Si": {"cell": "1.18 nm², 80 atoms before the gas, 2×2 k-points and 510 eV", "whole_molecule": {"held_by": "no bond or hydrogen bond, going by distances", "shortest_distances_Å": {"its H to the face's H": 2.64}, "binding_energy_eV": {"r²SCAN+rVV10": -0.04, "rev-vdW-DF2": -0.05, "optB88-vdW": -0.07, "HSE06-D3(BJ)": -0.08, "ωB97M-V": -0.08, "spread": "0.04 eV"}, "vibrations": "calculated", "desorption": {"log10_prefactor_per_second_at_250_C": 12.4, "log10_rate_constant_per_second": {"r²SCAN+rVV10": ["at once", 12.9, 12.8], "rev-vdW-DF2": [12.8, 12.8, 12.7], "optB88-vdW": [12.6, 12.6, 12.6], "HSE06-D3(BJ)": [12.5, 12.5, 12.4], "ωB97M-V": [12.5, 12.5, 12.5], "spread": [null, 0.4, 0.4]}}}, "fastest_reaction_by_r²SCAN+rVV10_at_250_C": {"equation": "H₂ → H* + H*, opening one of the face's Si–Si bonds", "sort": "scission of its H–H bond", "lengths_at_its_top_Å": {"H–H, parting": 0.88, "Si–Si, parting": 3.15, "H–Si, forming": 1.79}, "barrier_eV": {"r²SCAN+rVV10": 2.54, "rev-vdW-DF2": 2.47, "optB88-vdW": 2.51, "HSE06-D3(BJ)": 2.5, "ωB97M-V": 2.72, "spread": "0.25 eV (10%)"}, "top_eV": {"r²SCAN+rVV10": 2.5, "rev-vdW-DF2": 2.42, "optB88-vdW": 2.44, "HSE06-D3(BJ)": 2.42, "ωB97M-V": 2.64, "spread": "0.22 eV (9%)"}, "reaction_energy_eV": {"r²SCAN+rVV10": -0.21, "rev-vdW-DF2": -0.17, "optB88-vdW": -0.25, "HSE06-D3(BJ)": -0.23, "ωB97M-V": -0.33, "spread": "0.16 eV (76%)"}, "vibrations": "calculated", "log10_prefactor_per_second_at_250_C": 10.6}, "log10_rate_of_the_fastest_reaction_per_site_per_second": {"r²SCAN+rVV10": [-25.9, -20.1, -16.2], "rev-vdW-DF2": [-24.8, -19.3, -15.5], "optB88-vdW": [-25.2, -19.5, -15.7], "HSE06-D3(BJ)": [-24.8, -19.3, -15.5], "ωB97M-V": [-27.5, -21.5, -17.3], "spread": [2.7, 2.2, 1.8]}}}, "co_reactant_on_what_the_precursor_leaves_at_250_C": {"H-terminated Si": {"the_fragment": "It's the product of Si–H* + Ru(acac)₂(CO)₂ → Si–Ru(acac)(CO)₂* + Hacac. The fragment is taken as given. By r²SCAN+rVV10 at 250 °C and 10 Pa it forms at 10^-11.6 s⁻¹ for each site. That first reaction has doubts of its own. An atom that is called the face's may be the fragment's.", "cell": "2.36 nm², 178 atoms before the gas, 2×2 k-points and 540 eV", "doubts": ["Some of these results are doubtful; see the notes after them."], "whole_molecule": {"held_by": "no bond or hydrogen bond, going by distances", "shortest_distances_Å": {"its H to the face's Ru": 2.23}, "binding_energy_eV": {"r²SCAN+rVV10": -0.12, "rev-vdW-DF2": -0.05, "optB88-vdW": -0.06, "HSE06-D3(BJ)": -0.1, "ωB97M-V": -0.17, "spread": "0.12 eV (100%)"}, "vibrations": "calculated", "desorption": {"log10_rate_constant_per_second": {"r²SCAN+rVV10": ["at once", "at once", "at once"], "rev-vdW-DF2": ["at once", "at once", "at once"], "optB88-vdW": ["at once", "at once", "at once"], "HSE06-D3(BJ)": ["at once", "at once", "at once"], "ωB97M-V": ["at once", "at once", "at once"]}}}, "fastest_reaction_by_r²SCAN+rVV10_at_250_C": {"equation": "Ru(acac)(CO)₂* + H₂ → RuH(CO)₂* + Hacac", "sort": "transfer of its hydrogen to the fragment's acac", "lengths_at_its_top_Å": {"H–H, parting": 1.73, "H–O, forming": 0.99, "Ru–H, forming": 1.7}, "barrier_eV": {"r²SCAN+rVV10": 1.42, "rev-vdW-DF2": 1.42, "optB88-vdW": 1.5, "HSE06-D3(BJ)": 1.38, "ωB97M-V": 1.28, "spread": "0.22 eV (15%)"}, "top_eV": {"r²SCAN+rVV10": 1.3, "rev-vdW-DF2": 1.38, "optB88-vdW": 1.44, "HSE06-D3(BJ)": 1.28, "ωB97M-V": 1.11, "spread": "0.33 eV (25%)"}, "reaction_energy_with_the_by_product_in_the_gas_eV": {"r²SCAN+rVV10": 1.62, "rev-vdW-DF2": 1.53, "optB88-vdW": 1.81, "HSE06-D3(BJ)": 1.5, "ωB97M-V": 1.62, "spread": "0.31 eV (19%)"}, "desorption_barrier_of_the_by_product_eV": {"r²SCAN+rVV10": 0.79, "rev-vdW-DF2": 0.61, "optB88-vdW": 0.82, "HSE06-D3(BJ)": 0.67, "ωB97M-V": 0.98, "spread": "0.37 eV (47%)"}, "vibrations": "calculated", "log10_prefactor_per_second_at_250_C": 10.8}, "log10_rate_of_the_fastest_reaction_per_site_per_second": {"r²SCAN+rVV10": [-14.0, -10.8, -8.6], "rev-vdW-DF2": [-14.9, -11.5, -9.2], "optB88-vdW": [-15.6, -12.1, -9.7], "HSE06-D3(BJ)": [-13.7, -10.6, -8.4], "ωB97M-V": [-11.9, -9.0, -7.1], "spread": [3.7, 3.1, 2.6]}, "notes_on_the_results": {"doubts": ["D3's coefficients for Ru switch near these structures, by a step of about 0.10 eV for each such atom, so HSE06-D3(BJ)'s values are less sure."]}}, "SiO₂": {"the_fragment": "It's the product of O–H* + Ru(acac)₂(CO)₂ → O–Ru(acac)(CO)₂* + Hacac. The fragment is taken as given. By r²SCAN+rVV10 at 250 °C and 10 Pa it forms at 10^-2.2 s⁻¹ for each site. That first reaction has doubts of its own. An atom that is called the face's may be the fragment's.", "cell": "1.45 nm², 119 atoms before the gas, 1×1 k-points and 540 eV", "doubts": ["Some of these results are doubtful; see the notes after them."], "whole_molecule": {"held_by": "2 bonds between its H and the face's Ru", "shortest_distances_Å": {"its H to the face's Ru": 1.74}, "its_most_stretched_bond": "H–H, by 13%", "bader_charge_of_the_bound_molecule_e": 0.06, "binding_energy_eV": {"r²SCAN+rVV10": -0.4, "rev-vdW-DF2": -0.38, "optB88-vdW": -0.48, "HSE06-D3(BJ)": -0.61, "ωB97M-V": -0.5, "spread": "0.23 eV (58%)"}, "vibrations": "calculated"}, "fastest_reaction_by_r²SCAN+rVV10_at_250_C": {"equation": "Ru(acac)(CO)₂* + H₂ → RuH(CO)₂* + Hacac", "doubts": ["Its top is the highest structure on the lowest way through all that DFT's search calculated, and may be no true saddle.", "Some of these results are doubtful; see the notes after them."], "sort": "transfer of its hydrogen to the fragment's acac", "lengths_at_its_top_Å": {"H–H, parting": 1.12, "H–O, forming": 1.25, "Ru–H, forming": 1.67}, "barrier_eV": {"r²SCAN+rVV10": 0.87, "rev-vdW-DF2": 0.82, "optB88-vdW": 0.88, "HSE06-D3(BJ)": 0.85, "ωB97M-V": 0.98, "spread": "0.16 eV (18%)"}, "top_eV": {"r²SCAN+rVV10": 0.47, "rev-vdW-DF2": 0.44, "optB88-vdW": 0.4, "HSE06-D3(BJ)": 0.23, "ωB97M-V": 0.48, "spread": "0.25 eV (53%)"}, "reaction_energy_with_the_by_product_in_the_gas_eV": {"r²SCAN+rVV10": 0.74, "rev-vdW-DF2": 0.67, "optB88-vdW": 0.89, "HSE06-D3(BJ)": 0.42, "ωB97M-V": 0.73, "spread": "0.47 eV (64%)"}, "desorption_barrier_of_the_by_product_eV": {"r²SCAN+rVV10": 1.38, "rev-vdW-DF2": 1.3, "optB88-vdW": 1.55, "HSE06-D3(BJ)": 1.33, "ωB97M-V": 1.43, "spread": "0.25 eV (18%)"}, "vibrations": "calculated", "log10_prefactor_per_second_at_250_C": 12.9, "notes_on_the_results": {"doubts": ["An approximate top stands in for its transition state, so its rate is rough."]}}, "log10_rate_of_the_fastest_reaction_per_site_per_second": {"r²SCAN+rVV10": [-2.6, -1.4, -0.6], "rev-vdW-DF2": [-2.2, -1.1, -0.4], "optB88-vdW": [-2.2, -0.8, 0.0], "HSE06-D3(BJ)": [0.3, 0.9, 1.3], "ωB97M-V": [-2.6, -1.5, -0.7], "spread": [2.9, 2.4, 2.0]}, "notes_on_the_results": {"doubts": ["The face has rearranged under the bound molecule, in that 1 of its Ru–O bonds parted. The binding includes that, and no barrier to it was searched for.", "D3's coefficients for Ru switch near these structures, by a step of about 0.09 eV for each such atom, so HSE06-D3(BJ)'s values are less sure."]}}}, "comparison": {"about": "These are calculated steps on ideal slabs, and no forecast of whether or where a film grows, even where the methods agree. A rule that we built on such steps called 22 of 50 published cases of selective deposition rightly (44%), where always saying “no selectivity” gets 25. What follows comes from the same states as the rates above. The precursor's uptake is how often an empty site gains it for at least a second. Where the bound molecule stays that long, every collision is assumed to count, less any that a calculated saddle before that state turns back. Otherwise it's the collisions times the chance of its likeliest reaction that leaves its central atom there. It has a range where a product can fall back or carry that atom off, or where the whole molecule, if it ignored its neighbours, would fill most sites but leaves within a second, as the further step that uses that state up takes a second or no time. Where r²SCAN+rVV10 has a by-product leave within that second, its calculated exit is the further step, and gives no range.", "log10_of_the_precursor's_uptake_on_H-terminated Si_over_that_on_SiO₂": {"r²SCAN+rVV10": [-12.1, -9.3, -7.5], "rev-vdW-DF2": [-11.0, -8.5, -6.8], "optB88-vdW": ["-14.7 to -11.6", -9.6, -7.8], "HSE06-D3(BJ)": [-13.0, -10.1, -8.2], "ωB97M-V": [-11.3, -8.7, -7.0], "spread": [3.7, 1.6, 1.4]}, "at_250_C": "By r²SCAN+rVV10, on H-terminated Si the precursor is taken up by reacting (Si–H* + Ru(acac)₂(CO)₂ → Si–Ru(acac)(CO)₂* + Hacac), at under 10^-10 s⁻¹. On H-terminated Si that reaction may have an easier way than the one that is given, so the rate may be too low. On SiO₂ the precursor is taken up by reacting (O–H* + Ru(acac)₂(CO)₂ → O–Ru(acac)(CO)₂* + Hacac), at very roughly 10^-2 s⁻¹. On SiO₂ the top is approximate, so the rate is rough. On SiO₂ part of that reaction's way has no calculated top, so the rate may be too high. Its calculated uptake is at least tenfold faster on SiO₂ by all 5 methods."}, "run_times": {"about": "Measured hours of all the calculations that this pair draws on, most of which other records share. A card is a GPU.", "programs": ["dft", "dft", "PET-MAD-S 1.6.0", "dft-python", "simple-dftd3 1.7"], "r²SCAN+rVV10": {"core_hours": 1061.69, "card_hours": 0.21}, "rev-vdW-DF2": {"core_hours": 43.5}, "optB88-vdW": {"core_hours": 38.86}, "HSE06-D3(BJ)": {"core_hours": 213.93, "card_hours": 0.03}, "ωB97M-V": {"core_hours": 1298.09, "card_hours": 0.11}, "searches, and other runs": {"core_hours": 854.89, "card_hours": 0.36}}}